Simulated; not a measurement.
{"formula": "Li4Al3Ge3O12Br", "space_group": "P-43n", "property": "surface energy and band edges", "of": {"face": "(1 1 0)", "terminations": ["Li2O2Br, with AlGe at 1.53 Å beneath it as cut", "AlGe, with 3 O at 0.11 Å beneath it as cut"]}, "method": {"name": "r²SCAN on a slab", "program": "dft"}, "notes": ["The cut breaks 3.8 Li–O (2.00 Å), 1.9 Al–O (1.75 Å), 1.9 Ge–O (1.75 Å) and 1.9 Li–Br (2.68 Å) bonds per nm², for the two new faces together.", "The slab's two sides differ, so its energy and stress are their means, and any pair of numbers is in the order of the terminations.", "The slab is bare and stoichiometric. A learned potential (PET-OMat) chose its cut.", "The remaining notes are on the crystal's structure and ground state.", "The gap in r²SCAN is typically 20 to 30% too narrow, by our tests."], "caution": "Some of these results are doubtful; see the notes after them.", "values": {"mean_surface_energy_J_per_m2": null, "ionisation_energy_eV": null, "electron_affinity_eV": null}, "structure": {"cell": {"a": 8.645}, "sites": [["Li", "8e", 0.1791, 0.1791, 0.1791], ["Al", "6c", 0.25, 0.5, 0], ["Ge", "6d", 0.25, 0, 0.5], ["O", "24i", 0.0971, 0.3621, 0.6384], ["Br", "2a", 0, 0, 0]], "relaxed_in": "r²SCAN", "starting_structure": "a calculated one from the Materials Project", "slab": {"atoms": 138, "thickness_A": 18.3, "surface_cell": {"a": 8.65, "b": 12.23, "gamma": 90.0}}}, "ground_state": {"method": "r²SCAN", "program": "dft", "energy_above_hull_meV_per_atom": 2, "magnetic_order": "none"}, "notes_on_the_results": {"notes": ["As cut, the slab has an electric field inside, from a polar cut or from charge that passes between its sides, and it wasn't relaxed. Another termination of this face needn't have one. Such a field tilts a slab's levels, and makes its energy depend on its thickness. So its figures are unreliable, and none is given as a value."], "on_the_method": {"known_error": "None applies, since it gives no value."}}, "run_times": {"this_property": ["The learned potential PET-OMat, first guess at the structure, which DFT may not use (46 atoms): 10 s on 4 vCPUs (AMD EPYC).", "The learned potential PET-OMat, screening and relaxations of candidate slabs, 8 runs: from 9 s (at most 128 atoms) to 9.4 min (at most 200 atoms, 6 faces) on 16 vCPUs, summing to 32 min.", "r²SCAN single point, 22 runs: from 13 s (92 atoms, 2 k-points, cell with vacuum) to 19 min (276 atoms, 15 k-points, cell with vacuum) on 16 vCPUs (AMD EPYC), summing to 1.7 h.", "r²SCAN single point, 5 runs (46 atoms): from 20 s (3×3×3 k-mesh) to 75 s (42 k-points) on 4 vCPUs (AMD EPYC), summing to 3.6 min.", "r²SCAN relaxation in a fixed cell, 2 runs (4 k-points, cell with vacuum): 56 s (92 atoms, 8 steps) and 72 s (138 atoms, 7 steps) on 16 vCPUs (AMD EPYC).", "r²SCAN single point with band energies (138 atoms, 6 k-points, bands at 17 k-points, cell with vacuum): 2.5 min on 16 vCPUs (AMD EPYC).", "r²SCAN single point with band energies (46 atoms, 3×3×3 k-mesh, bands at 1 k-point): 17 s on 4 vCPUs (AMD EPYC).", "HSE06 single point with band energies (46 atoms, 3×3×3 k-mesh, bands at 1 k-point): 31 s on 32 vCPUs (AMD EPYC).", "HSE06 single point (92 atoms, 2 k-points, cell with vacuum): 78 s on 16 vCPUs (AMD EPYC).", "Together these used 38 vCPU-hours.", "These runs were for 8 cuts of its faces together."]}}